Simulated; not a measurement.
{"formula": "MgHgCd2Se4", "space_group": "I-42m", "property": "surface energy and band edges", "of": {"face": "(0 0 1)", "termination": "half a plane of Cd, with 2 Se at 1.54 Å beneath it as cut"}, "method": {"name": "r²SCAN+rVV10 on a slab, with HSE06 for the band edges that are marked so", "program": "dft", "known_error": "In our tests on ten faces, ionisation energies were on average 0.4 eV off in HSE06 and 0.8 in r²SCAN, and up to 1.1 and 1.7 too low (MgO), and seven faces' affinities 0.3 and 0.4 eV off on average, and up to 0.9 and 1.2; the surface energy is untested."}, "notes": ["The cut leaves half of one plane on each side, and a face that ends in a whole plane can have very different values.", "The cut breaks 10.9 Cd–Se (2.64 Å) bonds per nm², for the two new faces together.", "The slab is bare and stoichiometric. A learned potential (PET-OMat) chose its cut and starting positions, from which r²SCAN+rVV10 relaxed it, with its middle held. A reconstruction may have been missed.", "The remaining notes are on the crystal's structure and ground state.", "Without spin–orbit coupling, a narrow gap in r²SCAN+rVV10 of a compound of Sb, Te, Hg or Tl can be too wide as well as too narrow.", "With spin–orbit coupling a gap in r²SCAN+rVV10 is usually too narrow, so it needn't be nearer the real one than the gap without."], "caution": "Some of these results are doubtful; see the notes after them.", "structure": {"cell": {"a": 6.058, "c": 12.167}, "sites": [["Mg", "2a", 0, 0, 0], ["Hg", "2b", 0, 0, 0.5], ["Cd", "4d", 0, 0.5, 0.25], ["Se", "8i", 0.2424, 0.2424, 0.1233]], "relaxed_in": "r²SCAN+rVV10", "starting_structure": "a calculated one from the Alexandria database", "slab": {"atoms": 32, "thickness_A": 24.3, "surface_cell": {"a": 6.06, "b": 6.06, "gamma": 90.0}}}, "values": {"surface_energy_J_per_m2": 0.59, "ionisation_energy_eV": 5.74, "electron_affinity_eV": 4.63, "ionisation_energy_hse06_eV": 6.01, "electron_affinity_hse06_eV": 4.41, "gap_at_face_eV": 1.11, "tensile_surface_stress_averaged_over_directions_N_per_m": 0.0, "outer_atoms_move_out_from_slab_middle_A": {"Cd": -1.35}}, "ground_state": {"method": "r²SCAN+rVV10", "program": "dft", "energy_above_hull_meV_per_atom": 18, "magnetic_order": "none"}, "notes_on_the_results": {"notes": ["Relaxing moves Cd atoms by up to 1.4 Å, so the values are of a face that has rearranged, and may no longer end as it was cut.", "The values leave out spin–orbit coupling, which takes the crystal's gap from 1.11 to 1.01 eV, and can move both band edges."]}, "run_times": {"this_property": ["The learned potential PET-OMat, first guess at the structure, which DFT may not use (8 atoms): 13 s on 4 vCPUs (AMD EPYC).", "The learned potential PET-OMat, screening and relaxations of candidate slabs, 4 runs (at most 128 atoms): from 36 s (1 face) to 5.7 min (13 faces) on 16 vCPUs, summing to 8.4 min.", "r²SCAN+rVV10 single point, 9 runs: from 6 s (8 atoms, 4×4×4 k-mesh) to 3.1 min (48 atoms, 15 k-points, cell with vacuum) on 4 vCPUs, summing to 10 min.", "r²SCAN+rVV10 single point, 4 runs (cell with vacuum): from 31 s (40 atoms, 9 k-points) to 2.0 min (64 atoms, 15 k-points) on 16 vCPUs, summing to 4.3 min.", "r²SCAN+rVV10 relaxation in a fixed cell, 2 runs (9 k-points, cell with vacuum): 89 s (24 atoms, 4 steps) and 2.0 min (40 atoms, 5 steps) on 4 vCPUs (Intel Xeon 6975P-C).", "r²SCAN+rVV10 relaxation in a fixed cell, 4 runs (cell with vacuum): from 16 s (32 atoms, 9 k-points, 2 steps) to 3.2 min (64 atoms, 8 k-points, 6 steps) on 16 vCPUs (AMD EPYC), summing to 5.4 min.", "r²SCAN+rVV10 single point with band energies, 3 runs: from 6 s (8 atoms, 32 k-points, bands at 1 k-point) to 1.9 min (40 atoms, 9 k-points, bands at 13 k-points, cell with vacuum) on 4 vCPUs, summing to 2.2 min.", "r²SCAN+rVV10 single point with band energies, 2 runs (cell with vacuum): 51 s (32 atoms, 16 k-points, bands at 16 k-points) and 4.1 min (64 atoms, 15 k-points, bands at 14 k-points) on 16 vCPUs (AMD EPYC).", "HSE06 single point (8 atoms, 75 k-points): 27 s on 16 vCPUs (AMD EPYC).", "HSE06 single point, 2 runs (24 atoms, 4 k-points, cell with vacuum): 4.7 to 8.3 min each on 16 vCPUs (AMD EPYC).", "HSE06 single point (48 atoms, 6 k-points, cell with vacuum): 3.6 h on 32 vCPUs (AMD EPYC).", "Together these used 126 vCPU-hours.", "These runs were for 3 cuts of its faces together."]}}